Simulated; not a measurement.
{"material": "amorphous HfAl₂O₅", "defect": "Sb in place of Hf", "method": "These results are calculated by density functional theory, in the hybrid HSE06 unless a key names another functional. The film is modelled by 6 periodic cells, with no surface, which were chosen from 8 for a low energy and a wide gap. First the learned potential PET-MAD-S 1.6 quenched them from the melt at about 70 K/ps, with springs to keep hot anions from pairing. r²SCAN then aged each by keeping whichever of over 100 local disturbances lowered it, and r²SCAN+rVV10 relaxed it to zero stress. Plain r²SCAN then relaxed its atoms once more. Each site is a random Hf atom of a cell. The film only relaxes about the defect, and isn't melted or annealed with it, so an impurity that was there during growth may be bonded otherwise. Our plane-wave PAW DFT code relaxed each charge at fixed volume and spin, first in r²SCAN (500 eV) from distorted starts and from the neighbouring charges' structures, and then in HSE06 (450 eV) from the best of those, at the k-point (¼, ¼, ¼), with Γ too for the band edges. Spin–orbit coupling and zero-point motion are left out. Charged cells have Kumagai and Oba's correction, and vertical levels that of Gake et al., both in our own code, with the film's dielectric constants from perturbation theory in r²SCAN, at Γ in one to three of its cells.", "known_error": "In our tests, mostly on vacancies, H and main-group guests in oxides and nitrides, a site's thermodynamic level in HSE06 moved by 0.05 eV in VASP at the same structures (root mean square), by 0.2 in a cell four times as large, and by 0.2 with 60% more starts, which moved a mean of six sites by 0.1. Most hardly moved, and a few by 1 eV or more. Those starts moved HSE06's vertical levels by 0.4 eV, and formation energies in both HSE06 and r²SCAN by 0.2, apart from two sites in Si₃N₄. Where we compared them, HSE06's gaps of such cells lay from about 1.5 eV under measured ones (SiO₂ and AlN) to about 1 over (Nb₂O₅), so whether a level near an edge is in a real film's gap isn't settled.", "check_against_measurements": "In HSE06, eleven vertical levels in amorphous oxides were 0.9 eV from measured absorption, photoemission and detrapping energies (root mean square), which misses our bar of 0.6, though an absorption also has the attraction that these leave out. The error in a change was 1.2 eV, against 2.1 for predicting none. HSE06's thermodynamic levels in two silicate glasses failed against redox potentials in melts: under 80% of pairs were in order, and changes were worse than predicting none. A melt compensates each charge and these cells don't, and the errors follow the defect's charge, by about 1 eV for each unit.", "definitions": "A level is the Fermi level at which two relaxed charges are equal in energy, whatever barrier lies between them. A vertical level keeps the atoms of its first charge, and has no attraction between electron and hole. Each method's edges are its own highest filled and lowest empty levels of the same cell with nothing added. They can be tail states, and they and the film's own traps can lie on the miscoordinated atoms that a fast quench leaves. U is the level at which a charge gains an electron less that at which it loses one. It is given only at sites where every carrier is on or beside the defect, and the spin on the Sb changes in both steps with no bond between anions made or broken, so its mean needn't be the difference of the mean levels. A carrier counts as spread if under about half of it lies in a sphere of 15 atoms' volume. So small a cell can't hold a shallow, hydrogen-like state. A state with no unpaired electron is spin-restricted. Each method has its own state of each charge, which is the lowest that it found, except that one with a spread carrier has to be 0.7 eV lower to count, and one with a carrier trapped elsewhere 0.5 eV. Charges that weren't tried can be lower, as the film itself can trap further carriers. A bond is any contact within 0.45 Å of the covalent radii's sum that no third atom bridges at over 80°. Formation energies have the Fermi level at the method's own valence edge, and exchange atoms with rhombohedral Sb and hcp Hf. They leave out what the glass itself gained, where undoing the defect shows a gain. If the Sb held all the change, its formal valence would be the charge plus 4. An atom's spin or share is that in its Voronoi cell.", "charges_tried": ["+1", "0", "−1"], "site": "3 of 6", "place_angstrom": [5.11, 1.92, 2.23], "bonds_of_the_Hf_that_was_there_in_r2scan": "O at 1.99, O at 2.10, O at 2.12, O at 2.15, O at 2.18, O at 2.32, O at 2.40 Å", "the_host_cells_atoms_by_number_of_bonds_in_r2scan": {"Al": {"4": 9, "5": 15, "6": 4}, "Hf": {"6": 4, "7": 8, "8": 2}, "O": {"2": 1, "3": 47, "4": 22}}, "structure_before_relaxing_made_from_the_r2scan_host": {"lattice_angstrom": [[10.481, 0.263, -0.038], [0.264, 10.59, -0.136], [-0.039, -0.135, 10.837]], "positions_angstrom": {"Al1": [2.54, 3.18, 4.39], "Al2": [7.61, 3.88, 3.61], "Al3": [4.09, 4.8, 6.17], "Al4": [2.14, 8.14, 10.09], "Al5": [4.67, 5.15, 3.28], "Al6": [9.76, 1.92, 10.57], "Al7": [1.59, 0.49, 8.94], "Al8": [3.72, 10.26, 3.5], "Al9": [9.7, 6.68, 6.04], "Al10": [6.31, 9.16, 2.06], "Al11": [3.95, 3.42, 10.56], "Al12": [9.69, 4.06, 1.84], "Al13": [10.24, 7.91, 8.89], "Al14": [7.59, 6.3, 1.47], "Al15": [4.96, 1.39, 8.42], "Al16": [0.6, 8.87, 3.81], "Al17": [2.54, 2.82, 7.79], "Al18": [7.03, 5.8, 5.54], "Al19": [2.71, 5.88, 8.88], "Al20": [3.35, 7.82, 2.44], "Al21": [9.65, 8.5, 0.91], "Al22": [8.26, 8.24, 3.76], "Al23": [1.1, 8.61, 6.72], "Al24": [0.82, 0.79, 4.53], "Al25": [1.73, 5.48, 1.15], "Al26": [1.81, 6.0, 4.28], "Al27": [3.59, 10.35, 6.35], "Al28": [10.05, 3.88, 5.13], "Hf29": [7.59, 8.49, 7.12], "Hf30": [4.67, 6.72, 10.85], "Hf31": [1.92, 1.95, 1.38], "Hf32": [9.55, 1.03, 7.12], "Hf33": [7.17, 3.52, 10.49], "Hf34": [4.58, 7.74, 7.24], "Hf35": [7.5, 0.05, 9.79], "Hf36": [8.48, 0.85, 2.29], "Hf37": [7.74, 6.49, 9.3], "Hf38": [4.42, 10.18, 0.06], "Hf39": [10.28, 4.29, 8.42], "Hf40": [7.05, 3.12, 7.06], "Hf41": [6.4, 0.3, 5.38], "O42": [5.92, 7.19, 5.9], "O43": [7.96, 4.56, 1.71], "O44": [9.86, 8.2, 7.03], "O45": [2.31, 8.97, 3.36], "O46": [3.54, 5.99, 7.27], "O47": [9.78, 6.16, 9.02], "O48": [5.51, 3.45, 0.78], "O49": [1.46, 7.47, 8.39], "O50": [1.8, 4.37, 8.51], "O51": [10.19, 2.38, 1.48], "O52": [0.83, 7.2, 5.14], "O53": [5.82, 8.59, 0.39], "O54": [3.98, 3.45, 3.28], "O55": [5.61, 10.54, 9.31], "O56": [8.08, 6.46, 7.06], "O57": [5.83, 0.27, 1.38], "O58": [9.23, 0.88, 9.25], "O59": [10.29, 5.06, 6.48], "O60": [0.83, 10.07, 7.77], "O61": [8.57, 6.69, 4.64], "O62": [2.51, 3.87, 0.84], "O63": [0.13, 5.12, 1.5], "O64": [9.0, 2.91, 7.6], "O65": [8.76, 10.03, 0.68], "O66": [7.3, 4.57, 8.74], "O67": [1.02, 1.2, 10.51], "O68": [7.99, 1.82, 0.42], "O69": [9.35, 3.62, 10.21], "O70": [10.23, 0.31, 3.19], "O71": [5.78, 4.56, 6.37], "O72": [2.15, 6.3, 10.61], "O73": [7.14, 7.6, 2.54], "O74": [0.38, 8.28, 10.57], "O75": [5.58, 1.7, 6.75], "O76": [7.02, 2.29, 3.01], "O77": [7.91, 10.47, 7.52], "O78": [7.94, 1.5, 5.73], "O79": [4.77, 8.89, 3.0], "O80": [2.9, 8.75, 6.54], "O81": [3.98, 2.82, 8.86], "O82": [4.47, 6.33, 1.99], "O83": [0.94, 2.09, 8.15], "O84": [2.09, 6.49, 2.61], "O85": [7.81, 9.14, 5.25], "O86": [3.59, 5.64, 4.64], "O87": [0.47, 9.8, 5.34], "O88": [3.74, 1.65, 11.16], "O89": [6.23, 7.64, 8.49], "O90": [0.09, 1.95, 5.62], "O91": [8.02, 4.15, 5.43], "O92": [2.73, 9.84, 9.73], "O93": [4.16, 5.06, 9.86], "O94": [9.83, 8.37, 2.75], "O95": [8.5, 8.55, 9.11], "O96": [3.12, 0.86, 7.83], "O97": [5.28, 9.72, 6.41], "O98": [4.96, 0.77, 4.01], "O99": [6.61, 2.11, 9.07], "O100": [3.21, 0.46, 2.07], "O101": [6.57, 5.88, 0.04], "O102": [3.09, 3.32, 6.12], "O103": [1.64, 2.03, 3.42], "O104": [3.3, 8.44, 0.77], "O105": [1.22, 4.37, 4.44], "O106": [2.6, 0.41, 5.05], "O107": [7.59, 10.04, 3.11], "O108": [8.67, 7.14, 0.4], "O109": [3.78, 7.56, 9.22], "O110": [6.33, 5.11, 3.8], "O111": [9.38, 3.67, 3.52], "Sb112": [5.11, 1.92, 2.23]}}, "gap_in_hse06_ev": 5.73, "gap_in_r2scan_ev": 4.53, "levels": [{"charges": "+1/0", "above_valence_edge_in_hse06_ev": 2.73, "below_conduction_edge_in_hse06_ev": 3.0, "above_valence_edge_in_r2scan_ev": 1.87}, {"charges": "0/−1", "above_valence_edge_in_hse06_ev": 2.26, "below_conduction_edge_in_hse06_ev": 3.47, "above_valence_edge_in_r2scan_ev": 1.55}, {"charges": "+1/−1", "above_valence_edge_in_hse06_ev": 2.5, "below_conduction_edge_in_hse06_ev": 3.23, "above_valence_edge_in_r2scan_ev": 1.71}], "vertical_levels": [{"from_charge": "+1", "to_charge": "0", "above_valence_edge_in_hse06_ev": 4.78, "below_conduction_edge_in_hse06_ev": 0.95}, {"from_charge": "0", "to_charge": "+1", "above_valence_edge_in_hse06_ev": 1.07, "below_conduction_edge_in_hse06_ev": 4.66}, {"from_charge": "0", "to_charge": "−1", "above_valence_edge_in_hse06_ev": 3.75, "below_conduction_edge_in_hse06_ev": 1.98}, {"from_charge": "−1", "to_charge": "0", "above_valence_edge_in_hse06_ev": 0.59, "below_conduction_edge_in_hse06_ev": 5.14}], "u_by_charge_in_hse06_ev": {"0": -0.47}, "states_in_hse06": [{"charge": "+1", "unpaired_electrons": 0, "lowest_of_the_charges_tried_at_fermi_levels": "below 2.50 eV", "formation_energy_in_r2scan_ev": 5.77, "correction_included_in_hse06_ev": 0.03, "bonds_of_the_added_Sb": "O at 1.94, O at 1.99, O at 2.00, O at 2.02, O at 2.05, O at 2.11 Å", "unpaired_electrons_tried_in_either_method": [0], "starts": {"HSE06": 1, "r²SCAN": 7}, "largest_force_ev_per_angstrom": 0.038, "relaxed_positions_of_atoms_that_moved_over_0.15_angstrom": {"Al8": [3.6, 10.24, 3.4], "Al16": [0.62, 8.73, 3.88], "O81": [3.89, 2.69, 9.02], "O88": [3.81, 1.7, 11.47], "O98": [4.83, 0.89, 3.84], "O100": [2.86, 0.19, 1.92]}}, {"charge": "0", "unpaired_electrons": 1, "carriers": "on or beside the defect", "formation_energy_in_r2scan_ev": 7.64, "bonds_of_the_added_Sb": "O at 1.98, O at 2.00, O at 2.05, O at 2.16, O at 2.25 Å", "atoms_with_most_spin": [{"atom": "Sb112", "spin": 0.34}, {"atom": "O54", "spin": 0.17, "from_the_added_atom_angstrom": 2.3, "bonds": "Al at 1.80, Al at 1.82, Sb at 2.25 Å"}, {"atom": "O48", "spin": 0.13, "from_the_added_atom_angstrom": 2.2, "bonds": "Al at 1.85, Hf at 2.05, Sb at 2.16 Å"}], "unpaired_electrons_tried_in_either_method": [1], "starts": {"HSE06": 1, "r²SCAN": 12}, "largest_force_ev_per_angstrom": 0.017, "relaxed_positions_of_atoms_that_moved_over_0.15_angstrom": {"Al5": [4.7, 5.27, 3.37], "O54": [4.07, 3.59, 3.47], "O88": [3.52, 1.56, 10.88], "O100": [3.06, 0.32, 1.97], "Sb112": [5.2, 1.98, 2.38]}}, {"charge": "−1", "unpaired_electrons": 0, "carriers": "on or beside the defect", "lowest_of_the_charges_tried_at_fermi_levels": "above 2.50 eV", "formation_energy_in_r2scan_ev": 9.18, "correction_included_in_hse06_ev": 0.22, "bonds_of_the_added_Sb": "O at 1.98, O at 2.06, O at 2.11, O at 2.31 Å", "unpaired_electrons_tried_in_either_method": [0, 2], "starts": {"HSE06": 1, "r²SCAN": 19}, "largest_force_ev_per_angstrom": 0.032, "relaxed_positions_of_atoms_that_moved_over_0.15_angstrom": {"Al1": [2.46, 3.25, 4.5], "Al3": [4.08, 4.7, 5.98], "Al5": [4.7, 5.45, 3.48], "Al19": [2.81, 5.74, 8.93], "Hf34": [4.51, 7.58, 7.16], "O46": [3.59, 5.78, 7.29], "O48": [5.53, 3.3, 0.6], "O54": [4.03, 3.92, 4.05], "O62": [2.59, 3.81, 0.96], "O67": [0.93, 1.07, 10.54], "O86": [3.63, 6.18, 4.78], "O88": [3.5, 1.53, 10.9], "O100": [3.02, 0.28, 2.0], "O102": [2.95, 3.3, 6.21], "O110": [6.42, 5.23, 3.78], "Sb112": [5.19, 1.97, 2.45]}}]}